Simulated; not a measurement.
{"step": "SiH3Cl* → SiH2Cl* + H*", "covered_by": "CH2CHCH2*, 7 in the cell, or 4.4 a nm²", "face": "MnP-type RhSi(011)", "about": "Part of a network of reactions for the thermal atomic layer deposition of RhSi on itself. The slab was cut from the crystal at rev-vdW-DF2's lattice (a = 5.570, b = 3.107, c = 6.393 Å), and is 7.0 Å thick, with its lowest 50% of atoms held and Si outermost. In rev-vdW-DF2 it had the lowest surface energy of 38 endings of 9 low-index faces that aren't polar, each in its smallest cell, at chemical potentials midway between those of the film's equilibria with its two neighbouring solids. In rev-vdW-DF2's tests of this slab with Cl, CO and an adatom, a finer k-mesh than the energies' moved an energy of adsorption by up to 0.02 eV (1.2%), and more held layers by 0.05 eV (3.8%), where the percentages are of those energies' mean size. The film is taken to be this form of the crystal, though it may grow in another, or be amorphous.", "method": "Plane-wave PAW DFT in our DFT code. rev-vdW-DF2 made the structures and vibrations, from starts that learned potentials proposed, and r²SCAN+rVV10, optB88-vdW and RPBE are single points on those structures. optB88-vdW is close kin to rev-vdW-DF2, so their agreement shows little. RPBE has no dispersion, so it binds large fragments too weakly, to the slab and to each other. A star marks what is adsorbed. Energies are electronic, with no zero-point energy unless they say so. PET-MAD ran with D3 dispersion. The slab is Rh48Si48, with its lowest 48 atoms held, in a cell of 1.58 nm² by 25 Å, with a dipole correction. Its k-mesh is 2×2 shifted for structures and 2×2 shifted for energies, which are extrapolated from a Gaussian smearing of 0.2 eV. Each energy had a search for lower electronic states. rev-vdW-DF2's also tested for a magnet, and the other methods have spin only where it found one. In a bond or a structure the slab's atoms are marked (s) and the layer's (l), and z is from the slab's highest atom under the layer alone. Atoms count as bonded within 1.22 times the sum of their covalent radii plus 0.1 Å, and hollows of different stacking aren't told apart. Wavenumbers are with the slab held still, so by the reduced mass the stretch of a bond to one of its atoms is too low, by up to about half where that atom is much the lighter. The layer is held still too, so the stretch of a heavy atom's bond to one of its light atoms can be several times too low. The layer's copies are spectators, and whatever the equation names is added to them. Every structure has that same count, which stay whole on the slab but are arranged anew, and its energy is taken against the layer alone, as its own search arranged it, which needn't be the lowest way. What is added can squeeze the spectators into the rest of a small cell, which can cost more than on a wide face at this coverage. Only a metal atom that is added, bare or in a complex, may bond to spectators, and not if one of its ligands is their like. Any other bond to one counts as another species, and so as another step. Whether such a layer would form, or last at a process's temperature, isn't tested here. Each reactant and product is at its lowest found, in a cell of its own with the whole layer. But SiH3Cl* was sought by landing the free molecule, so a lower form may lie behind a barrier. A path may pass through such a form, and the values still count from the given one.", "the_layer_alone_in_rev-vdW-DF2": {"copies_by_their_bonds": {"C to 1 Si": 4, "C to 1 Rh (×2); C to 1 Si": 2, "C to 1 Rh; C to 1 Si (×2)": 1}}, "search": "The learned potential PET-MAD began 18 scans and 40 guesses with the bonds half made, tried tops in 32 further arrangements of the spectators, and refined the lowest. DFT tried 2 of its lowest paths, and a lower one may exist. Moves between sites, of the spectators too, are taken to be faster than the step.", "known_errors": ["Against 15 barriers of small molecules on Ru, Rh, Ir and NiAl, derived from measurements (three are those of functionals that match molecular beams, one of them RPBE), the mean absolute error was 0.41 eV (46% of the mean size) in rev-vdW-DF2, 0.50 (55%) in r²SCAN+rVV10, 0.35 (39%) in optB88-vdW and 0.16 (18%) in RPBE. On average rev-vdW-DF2 put the 7 from the gas 0.56 eV (77%) too low, the 5 splittings on the surface 0.29 eV (31%) too low and the 3 recombinations 0.28 eV (22%) too high. In rev-vdW-DF2, 29 differences between them of over 0.2 eV (0.87 on average) were 58% off, and 86% had the right sign. So rev-vdW-DF2 missed our pass mark (0.2 eV and 25%, with differences under 50% off and 85% right in sign). RPBE met it. Trends between faces are barely tested. No measured case had a halogen, a precursor or a large ligand, or was on Mo or a silicide.", "That check is of clean faces. Among spectators only two values were checked, water's binding among O on Ru and CO's barrier to burning among O on Rh (with 0.44 of a layer, against the measured 0.5), and the mean absolute error was 0.18 eV (20% of the mean size) in rev-vdW-DF2, 0.33 (37%) in r²SCAN+rVV10, 0.18 (21%) in optB88-vdW and 0.27 (30%) in RPBE. These are too few for a pass.", "A lower arrangement may exist. A fragment that is no step's reactant has seldom had such a start.", "Of 161 random states and tops on covered faces, a search twice as long from another seed found one lower by over 0.1 eV for 29 (18%), by 1.12 eV at most, and only a higher one for 25. It found one for 1 of the 2 that had none.", "In 14 random cases with no spin in the narrower cells, VASP's r²SCAN+rVV10 gave the saddles' heights over their two ends within 0.008 eV of this program's on average (1.0% of their mean size), and 0.04 eV at worst."], "outcome": "The top is a saddle that was converged on DFT's forces, with a negative curvature along its mode. DFT relaxations from its two sides gave the structures before and after it. Those could stop at 0.05 eV/Å, so either may be a shelf and no true minimum. It's the highest point of a path of several stages, not all of which DFT followed.", "top_above_the_reactants_eV": {"covered": {"r²SCAN+rVV10": 0.78, "optB88-vdW": 0.89, "RPBE": 1.41}, "clean": {"rev-vdW-DF2": 0.18, "r²SCAN+rVV10": 0.2, "optB88-vdW": 0.13, "RPBE": 0.17}}, "top_above_the_free_molecule_eV": {"covered": {"r²SCAN+rVV10": 0.43, "optB88-vdW": 0.46, "RPBE": 1.53, "signs": "agree"}, "clean": {"rev-vdW-DF2": -0.43, "optB88-vdW": -0.42, "RPBE": 0.25}}, "top_above_the_products_eV": {"covered": {"r²SCAN+rVV10": 1.67, "optB88-vdW": 1.39, "RPBE": 1.38}, "clean": {"rev-vdW-DF2": 1.26, "r²SCAN+rVV10": 1.4, "optB88-vdW": 1.2, "RPBE": 1.14}}, "reaction_energy_eV": {"covered": {"rev-vdW-DF2": -0.7, "r²SCAN+rVV10": -0.89, "optB88-vdW": -0.5, "RPBE": 0.03, "range": "0.92 eV, 174% of their mean size (0.39 eV without RPBE)", "signs": "too near zero to tell"}, "clean": {"rev-vdW-DF2": -1.09, "r²SCAN+rVV10": -1.2, "optB88-vdW": -1.06, "RPBE": -0.97}}, "rise_of_the_top_from_the_clean_face_eV": {"optB88-vdW": 0.88, "RPBE": 1.28, "signs": "agree"}, "rates": {"about": "By transition-state theory, at kT/h over the highest in free energy of the top and the two sides, with no tunnelling, diffusion or count of equivalent paths. Where two fragments meet, a constant is per site, and is to be multiplied by both coverages. The adsorbate's atoms vibrate harmonically on a rigid slab, with imaginary modes and those under 50 cm⁻¹ raised to that, which understates the entropy of what is loosely bound. They leave out the layer's own vibrations and the entropy of its arrangements.", "°C": [200, 300, 400], "forward": {"rev-vdW-DF2_zero_point_change_to_the_top_eV": -0.09, "rev-vdW-DF2_prefactor_over_the_top_at_300_°C_per_s": "1.3e+11", "log10_rate_constant_per_s": {"rev-vdW-DF2": [3.3, 4.7, 5.7], "r²SCAN+rVV10": [3.7, 5.0, 5.9], "optB88-vdW": [2.5, 4.0, 5.1], "RPBE": [-3.0, -0.5, 1.2], "range": [6.7, 5.5, 4.7], "range_without_RPBE": [1.2, 1.0, 0.8]}}, "backward": {"rev-vdW-DF2_zero_point_change_to_the_top_eV": -0.04, "rev-vdW-DF2_prefactor_over_the_top_at_300_°C_per_s": "1.2e+13", "log10_rate_constant_per_s": {"rev-vdW-DF2": [-2.7, 0.1, 2.1], "r²SCAN+rVV10": [-4.3, -1.2, 0.9], "optB88-vdW": [-1.4, 1.2, 3.0], "RPBE": [-1.2, 1.3, 3.1], "range": [3.1, 2.5, 2.2], "range_without_RPBE": [2.9, 2.4, 2.1]}}, "from_the_gas": {"about": "Of an ideal gas that is trapped at every collision, and then either leaves or takes this step, on 15 sites a nm². It assumes a free way to where the path begins, which may be a ready hole in the layer, so the real chance may be orders of magnitude lower.", "collisions_per_site_and_s_at_10_Pa": [9900.0, 9000.0, 8300.0], "log10_chance_per_collision_if_the_way_in_is_free": {"rev-vdW-DF2": [-8.9, -7.9, -7.2], "r²SCAN+rVV10": [-8.3, -7.4, -6.8], "optB88-vdW": [-8.6, -7.7, -7.0], "RPBE": [-20.0, -17.1, -15.1], "range": [11.7, 9.7, 8.3], "range_without_RPBE": [0.6, 0.5, 0.4]}}}, "in_rev-vdW-DF2": {"apart": {"SiH3Cl*": "it lies clear of the slab", "H*": "H to 1 Rh", "SiH2Cl*": "Si to 2 Rh; H to 1 Rh; Cl to 1 Si"}, "along_the_path": {"before": {"eV_against_the_top_on_the_structures_mesh": -0.55, "parting_Si1–H2_Å": 1.66, "bonded": "Si to 1 Rh and 1 Si; H to 1 Si; H to 1 Rh"}, "top": {"eV_against_the_top_on_the_structures_mesh": 0.0, "parting_Si1–H2_Å": 2.79, "bonded": "Si to 1 Rh and 1 Si; H to 1 Si; H to 1 Rh"}, "after": {"eV_against_the_top_on_the_structures_mesh": -0.9, "parting_Si1–H2_Å": 6.25, "bonded": "Si to 1 Rh and 1 Si; H to 1 Rh (×2)"}}, "at_the_top": {"bonds_to_the_slab_Å": {"Si1–Rh(s)": [2.36], "Si1–Si(s)": [2.41], "H2–Si(s)": [1.54], "H3–Rh(s)": [1.77]}, "own_bonds_Å": {"Si1–H3": 1.67, "Si1–H4": 1.49, "Si1–Cl5": 2.1}, "bader_charge_e": -0.57, "bader_charges_e": {"Si1": 1.76, "H2": -0.52, "H3": -0.43, "H4": -0.63, "Cl5": -0.74}, "work_function_eV": {"the_layer_alone": 4.34, "with_it": 4.6}, "wavenumbers_cm-1": "298i 76 85 131 261 296 457 482 496 610 732 1013 1505 1856 2174", "to_the_nearest_spectators_Å": ["H4–H(l) 1.93", "H4–H(l) 2.25", "H2–C(l) 2.77"], "structure_Å": "Si1 0.00 0.00 1.54; H2 -1.10 2.56 1.35; H3 -0.44 -1.49 0.91; H4 1.42 -0.17 1.96; Cl5 -1.05 0.02 3.35; Rh(s) -0.77 -0.64 -0.60; Si(s) -0.61 1.83 0.09; H(l) 3.02 0.85 1.64; H(l) 3.01 -1.75 2.10; C(l) -0.65 4.19 3.54"}}, "notes": ["SiH3Cl* is bound differently on the clean face (Si to 1 Rh; H to 1 Rh), so the two faces' values are of unlike states.", "In RPBE the reactant lies above the free molecule at this structure, so barriers and rates from that state mean little there."], "doubts": ["Some of these results are doubtful; see the notes after them."], "notes_on_the_results": {"doubts": ["In rev-vdW-DF2 1 of 6 starts of SiH3Cl* didn't stay as they were. The lowest of those became SiHCl* + 2 H*, 0.26 eV above the given state, which may be short-lived.", "In rev-vdW-DF2 3 of 5 starts of SiH3Cl* on the clean face didn't stay as they were. The lowest of those became SiH2* + Cl* + H*, 1.19 eV below the given state, which may be short-lived.", "In rev-vdW-DF2 1 of 5 starts of SiH2Cl* on the clean face didn't stay as they were. The lowest of those became SiH2* + Cl*, 0.11 eV below the given state, which may be short-lived."]}, "run_times": ["a search for a fragment's layers with the learned potential PET-MAD (208 atoms): 9,397 s on 16 vCPUs (AMD EPYC).", "anneals by molecular dynamics, and relaxations with a learned potential, and not DFT (152 atoms): 125 s on one shared H100.", "relaxations with a learned potential, and not DFT (152 atoms): 3 s on one shared H100.", "rev-vdW-DF2 relaxation of a slab in our DFT code, 5 runs (152 atoms): 181 to 849 s each on 16 vCPUs (AMD EPYC, Intel Xeon).", "rev-vdW-DF2 single point on a slab in our DFT code, with a search for lower electronic states, 3 runs (152 to 157 atoms): 43 to 943 s each on 16 vCPUs (AMD EPYC, Intel Xeon).", "a search for a fragment's poses with the learned potential PET-MAD (101 atoms): 338 s on 16 vCPUs (AMD EPYC).", "a search for a step's saddles with the learned potential PET-MAD, 2 runs (101 to 157 atoms): 879 to 3,633 s each on 16 vCPUs (AMD EPYC).", "a search for a fragment's poses among spectators with the learned potential PET-MAD (157 atoms): 961 s on 16 vCPUs (Intel Xeon).", "rev-vdW-DF2 search for a saddle and its ends in our DFT code, with the learned potential PET-MAD choosing the steps (157 atoms): 2,349 s on 16 vCPUs (Intel Xeon).", "r²SCAN+rVV10 single point on a slab in our DFT code, with a search for lower electronic states, 2 runs (152 to 157 atoms): 252 to 504 s each on 16 vCPUs (AMD EPYC, Intel Xeon).", "optB88-vdW single point on a slab in our DFT code, with a search for lower electronic states, 2 runs (152 to 157 atoms): 68 to 76 s each on 16 vCPUs (AMD EPYC, Intel Xeon).", "RPBE single point on a slab in our DFT code, with a search for lower electronic states, 2 runs (152 to 157 atoms): 49 to 54 s each on 16 vCPUs (AMD EPYC, Intel Xeon).", "rev-vdW-DF2 force constants of an adsorbate by finite differences in our DFT code (157 atoms): 884 s on 16 vCPUs (Intel Xeon)."]}